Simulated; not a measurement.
{"formula": "Ag6SiO4(SeO4)", "space_group": "I4_1/amd", "property": "relaxed structure and formation energy", "method": {"name": "r²SCAN", "program": "dft", "known_error": "On oxides and halides in our tests, it missed measured formation enthalpies by 0.07 eV per atom and volumes by 1% on average. Its competing phases and elements may have used one too. Put on one zero, their energies agreed within 0.13 meV per atom in nine of ten, but about one magnetic run in fifty ended in another state."}, "notes": ["A learned potential took the relaxation's first steps, and DFT finished it. No distortion of lower symmetry was looked for, except any that an order of spins or orbitals brings, so the crystal may be unstable against one.", "The hull is built from a list of measured and predicted phases of these elements, in the same method. Most of those were relaxed by a learned potential and then loosely by DFT, which in a few left the potential's cell as it was.", "In our tests the cohesive energies of 22 transition metals missed by 0.4 eV per atom on average, and a compound carries its elements' errors in proportion.", "A label such as Ag1 counts that element's sites, in the structure's order.", "Our list of phases has no other structure of this formula, so none was compared.", "r²SCAN puts Cu's and Ag's filled d levels too high, so such a compound's gap is typically 0.8 to 1.5 eV too narrow, and can close."], "caution": "Some of these results are doubtful; see the notes after them.", "structure": {"origin_choice": 2, "cell": {"a": 7.024, "c": 18.122}, "sites": [["Ag", "8e", 0, 0.25, 0.111], ["Ag", "16f", 0.2022, 0, 0], ["Si", "4a", 0, 0.75, 0.125], ["Se", "4b", 0, 0.25, 0.375], ["O", "16h", 0, 0.057, 0.4268], ["O", "16h", 0, 0.0577, 0.8231]], "relaxed_in": "r²SCAN", "before_relaxation": {"source": "a guess, made by putting other elements into another crystal's structure, and relaxing or resizing it with learned potentials", "space_group": "I4_1/amd", "origin_choice": 2, "cell": {"a": 7.022, "c": 18.151}, "sites": [["Ag", "8e", 0, 0.25, 0.1103], ["Ag", "16f", 0.2015, 0, 0], ["Si", "4a", 0, 0.75, 0.125], ["Se", "4b", 0, 0.25, 0.375], ["O", "16h", 0, 0.0571, 0.4271], ["O", "16h", 0, 0.0578, 0.8232]]}}, "values": {"formation_energy_eV_per_atom": -0.869, "energy_above_hull_meV_per_atom": 0, "cohesive_energy_eV_per_atom": 3.82, "band_gap_eV": 0.0, "states_at_fermi_level_per_eV_per_atom": 0.018, "unenhanced_sommerfeld_coefficient_mJ_per_K2_per_mol_of_atoms": 0.04, "density_g_per_cm3": 6.55, "volume_Å3_per_atom": 13.97, "magnetic_order": "none", "dimensions_of_bonding": 3, "is_polar": false, "nearest_neighbours_Å": {"Se–O": 1.65, "Si–O": 1.65, "Ag–O": 2.2}, "neighbours": {"Ag1": "4 O (2 at 2.46 and 2 at 2.47 Å) and 4 Ag at 3.02 Å", "Ag2": "4 O (2 at 2.20 and 2 at 2.51 Å, the nearest two 176° apart) and 3 Ag (1 at 2.84 and 2 at 3.02 Å) [AgO₄, with angles of 67, 81, 103 and 176°]", "Si": "4 O at 1.65 Å [SiO₄ tetrahedron]", "Se": "4 O at 1.65 Å [SeO₄ tetrahedron]", "O1": "1 Se at 1.65 Å and 3 Ag (1 at 2.46 and 2 at 2.51 Å)", "O2": "1 Si at 1.65 Å and 3 Ag (2 at 2.20 and 1 at 2.47 Å)"}, "shortest_distances_of_other_pairs_Å": {"Ag–Si": 3.2}, "lowest_mixture_of_other_formulas": [{"formula": "Ag4SiO4", "space_group": "P4_2/n", "share_of_atoms": 0.562, "formation_energy_eV_per_atom": -1.114, "structure_is_from": "the Materials Project"}, {"formula": "Ag2SeO4", "space_group": "Fddd", "share_of_atoms": 0.438, "formation_energy_eV_per_atom": -0.54, "structure_is_from": "the Materials Project"}], "energy_above_that_mixture_meV_per_atom": -6}, "notes_on_the_results": {"notes": ["The states at the Fermi level are averaged over about 0.1 eV. The mesh of k-points doesn't resolve so few, so they and the Sommerfeld coefficient are only rough.", "Through its 4 O, Ag1 shares edges with 4 Ag, and corners with 2 Si and 2 Se. Through its 4 O, Ag2 shares edges with 3 Ag, and corners with 2 Ag (Ag–O–Ag 106°), 2 Si and 2 Se. Through its 4 O, Si shares corners with 12 Ag. Through its 4 O, Se shares corners with 12 Ag.", "The formation energy is relative to fcc Ag, diamond Si, trigonal Se and O₂ molecules.", "The relaxed crystal is itself among the listed phases, one built by analogy with a form of Ag₆SiSO₈.", "No lower state came from starting with parallel or opposed spins.", "Any gap is under 0.05 eV, as the valence and conduction bands touch or nearly do. They are at most 0.01 eV apart."]}, "run_times": {"relaxation_and_ground_state": ["The learned potential PET-MAD, first guess at the structure, which DFT may not use (32 atoms): 14 s on 4 vCPUs (AMD EPYC).", "r²SCAN single point, 3 runs (32 atoms): from 19 s (75 k-points, light settings) to 35 s (32 k-points, spin-polarised) on 4 vCPUs (AMD EPYC), summing to 77 s.", "r²SCAN single point, 9 runs: from 11 s (32 atoms, 75 k-points, spin-polarised, light settings) to 34 s (64 atoms, 32 k-points, spin-polarised, light settings) on 16 vCPUs (AMD EPYC), summing to 2.9 min.", "r²SCAN relaxation (32 atoms, 100 k-points, 4 steps): 21 s on 16 vCPUs (AMD EPYC).", "r²SCAN single point with band energies, 3 runs (32 atoms, 147 k-points): from 11 s (bands at 3 k-points) to 53 s (bands at 172 k-points) on 16 vCPUs (AMD EPYC), summing to 89 s.", "Together these used 81 vCPU-minutes."]}}